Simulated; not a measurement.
{"material": "amorphous Si₅₀B₃₁Ti₁₉ oxide", "nominal_atomic_percent": {"B": 10.9, "O": 64.85, "Si": 17.57, "Ti": 6.68}, "how_its_cells_were_made": "The learned potential PET-MAD-S 1.6 cooled 6 melts of about 99 atoms (starting temperature 4300 to 4500 K) at 120 K/ps, with its pressure corrected to DFT's, to 45% of their starting temperature, and then to 300 K in a few ps. VASP, in r²SCAN+rVV10 without spin, then relaxed each glass's atoms and volume at 0 K. Springs kept the hot anions from pairing. So fast a quench leaves more disorder than a real glass has, and the composition may really crystallise or unmix.", "cell": "Number 2 of 6. One cell's values scatter about the glass's.", "atoms_in_the_cell": {"B": 12, "O": 66, "Si": 18, "Ti": 6}, "structure": {"method": "A learned potential's quench, last relaxed in r²SCAN+rVV10 by our DFT code.", "cubic_cell_side_angstrom": 11.2, "positions_angstrom": {"B": [[10.04, 3.89, 1.14], [10.89, 7.12, 3.9], [4.28, 6.58, 3.72], [6.87, 10.6, 8.78], [1.94, 4.75, 1.37], [0.47, 10.67, 10.64], [9.91, 0.28, 0.63], [1.21, 6.39, 10.77], [10.32, 9.24, 4.85], [5.32, 10.55, 1.14], [8.85, 1.92, 5.24], [6.43, 3.05, 0.67]], "O": [[1.26, 7.88, 8.15], [7.96, 2.62, 5.99], [9.5, 0.84, 1.8], [5.66, 3.55, 5.12], [10.38, 5.9, 3.59], [11.06, 3.02, 1.35], [2.37, 6.43, 10.02], [1.18, 5.71, 0.76], [5.1, 2.75, 0.72], [3.97, 6.09, 4.97], [0.08, 7.05, 10.34], [10.81, 9.98, 3.84], [8.05, 10.4, 3.59], [9.23, 4.04, 2.27], [3.81, 2.73, 9.7], [8.02, 6.35, 2.52], [2.63, 3.81, 0.64], [11.04, 2.81, 8.98], [3.93, 1.07, 4.45], [7.61, 7.32, 7.7], [4.47, 10.89, 2.17], [6.82, 0.52, 9.59], [0.89, 7.52, 3.4], [2.43, 8.13, 5.46], [11.05, 0.31, 7.96], [3.76, 0.11, 9.16], [3.58, 8.63, 9.28], [0.99, 0.08, 5.56], [8.87, 1.89, 3.87], [5.37, 6.08, 3.07], [2.03, 1.75, 8.08], [5.83, 9.74, 8.78], [8.07, 4.78, 4.57], [5.58, 10.23, 4.53], [0.65, 9.57, 9.91], [10.96, 10.63, 0.62], [7.59, 8.79, 5.55], [8.24, 2.72, 9.45], [2.01, 4.71, 2.74], [6.68, 10.75, 1.28], [11.18, 3.31, 4.29], [7.35, 2.01, 0.6], [4.48, 1.91, 7.27], [6.94, 4.86, 6.99], [6.53, 8.38, 3.02], [9.16, 5.21, 8.33], [4.66, 5.04, 10.72], [4.76, 10.0, 0.02], [6.88, 5.71, 9.55], [10.14, 7.9, 4.77], [10.07, 9.82, 6.1], [6.25, 1.29, 3.29], [3.35, 6.6, 7.49], [9.23, 0.55, 10.66], [9.9, 8.42, 8.42], [0.93, 0.71, 10.25], [2.18, 9.89, 3.53], [1.46, 5.71, 5.66], [7.94, 10.33, 8.0], [9.81, 1.23, 5.91], [6.9, 4.32, 0.59], [2.71, 3.35, 5.3], [3.52, 7.58, 3.14], [9.77, 4.46, 11.14], [0.79, 1.0, 3.07], [6.25, 6.88, 0.71]], "Si": [[0.07, 8.23, 9.19], [0.66, 1.42, 8.83], [5.01, 0.25, 3.6], [7.64, 5.77, 8.13], [0.98, 10.89, 3.96], [7.13, 3.98, 5.65], [4.46, 9.94, 9.64], [3.57, 1.6, 8.57], [2.69, 7.4, 8.74], [8.9, 5.27, 3.29], [4.0, 3.59, 11.04], [7.91, 1.42, 10.35], [6.17, 5.55, 10.98], [10.81, 0.11, 6.4], [6.94, 9.39, 4.23], [2.25, 8.31, 3.85], [2.78, 6.62, 5.97], [6.53, 6.94, 2.32]], "Ti": [[8.5, 8.79, 7.21], [1.46, 4.32, 4.44], [10.6, 2.19, 2.96], [4.24, 2.49, 5.55], [9.64, 3.86, 9.43], [7.69, 0.56, 2.48]]}}, "density": {"method": "The volume that VASP's r²SCAN+rVV10 gave after the learned potential's quench.", "known_error": "It was 4% from the measured density (root mean square) in 45 oxide glasses and dense films.", "g_per_cm3": 2.34}, "thermal_conductivity": {"method": "Calculated by the harmonic theory of Allen and Feldman, in r²SCAN+rVV10 without spin, by our plane-wave PAW DFT code. That relaxed the cell's atoms again at its volume, to 0.003 eV/Å, and found its force constants by perturbation theory, at 500 eV and Γ. They were interpolated to 4×4×4 wavevectors, with the long-ranged forces of the Born charges. A mode's diffusivity sums its couplings to the others by the heat flux, and we gave that sum's delta function a Gaussian's standard deviation of 1.5 meV, which is four spacings of the lower half of the modes. The modes have Bose–Einstein statistics, and the structure is frozen at every temperature. Anharmonicity, the long free paths of sound waves, any electrons' heat and a film's interfaces are left out.", "known_error": "It usually reads low, and it failed its check on films. For about 55 bulk oxide glasses at room temperature, it gave a median 0.8 of the measured value, and 0.65 to 1.1 for eight in ten. About a quarter of those were measured as diffusivities, which we multiplied by our own heat capacities. For 19 oxide and nitride films the median was 0.8 too, but that range was 0.5 to 1.6, and it predicted the changes between one laboratory's films no better than assuming none. In–Zn and In–Ga–Zn oxides read 0.45 to 0.75, and no oxide of Hf or Zr could be checked. Other temperatures are nearly unchecked, and the cold values can be much lower still, as Si₃N₄'s was at 100 K.", "at_300_k_w_per_m_k": 0.76, "along_x_y_and_z_at_300_k_w_per_m_k": [0.673, 0.771, 0.836], "by_temperature_w_per_m_k": {"100 K": 0.402, "150 K": 0.54, "200 K": 0.635, "250 K": 0.706, "300 K": 0.76, "400 K": 0.837, "500 K": 0.887, "600 K": 0.921}}, "dielectric_response": {"method": "Perturbation theory in r²SCAN+rVV10 by our DFT code, on a shifted 2×2×2 mesh, with the ions' part from the harmonic modes at Γ. One soft mode can dominate that part in a cell.", "known_error": "These weren't themselves checked against measurements. In 356 oxide cells both constants were a median 2% above those of a method in VASP, whose static constant erred by about 25% against measured oxides. That one was 1.6 to 1.8 times too high for five of nine films with much La or Zr, and only 0.4 to 0.6 of the four highest measured constants, those of Nb₂O₅, SrTa₂O₆, LaLuO₃ and a bismuth borate.", "electronic_dielectric_constant": 2.51, "static_dielectric_constant": 4.83, "mean_born_charges_e": {"B": 2.28, "O": -1.72, "Si": 3.44, "Ti": 4.08}}, "run_times": ["r²SCAN+rVV10 relaxation, perturbation theory with a field and Allen–Feldman sums in our DFT code (102 atoms): 461 s on 16 vCPUs (AMD EPYC)."]}